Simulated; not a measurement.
{"formula": "CaMnOSe", "space_group": "Pnma", "property": "electric field gradients and quadrupole couplings", "method": {"name": "r²SCAN", "program": "dft", "known_error": "In our tests on 74 crystals, none a known magnet or with a U, 83 quadrupole couplings lay typically 10% from the measured ones, but small ones can be far off, and in four salts with nearly degenerate d orbitals Fe's Mössbauer splittings were mostly 1.6 to 3 times too large."}, "notes": ["The gradients are for atoms at rest. Vzz is the tensor's principal value of largest size. A coupling is the size of eQVzz/h, for the isotope's tabulated quadrupole moment Q (Stone, IAEA, INDC(NDS)-0833, 2021).", "The gradients are those of the magnetic state, whose order, uneven filling of the orbitals or slight distortion can give a site a gradient or an asymmetry that the structure's symmetry forbids. Where it makes a site's atoms differ, the largest is given. An NQR line leaves out the hyperfine field of that order, which would split it.", "The remaining notes are on the crystal's structure and ground state.", "r²SCAN can choose the wrong magnetic order, or give one to a crystal that really has none."], "caution": "The crystal's structure or ground state is in some doubt; see the notes after the results.", "values": {"sites": {"Ca": {"Vzz_1e21_V_per_m2": -3.49, "asymmetry": 0.45, "isotope": "43Ca", "quadrupole_coupling_size_MHz": 3.45, "highest_NQR_line_MHz": 0.723}, "Mn": {"Vzz_1e21_V_per_m2": -8.99, "asymmetry": 0.4, "Vzz_axis": "at 20° to its shortest bond (to O)", "isotope": "55Mn", "quadrupole_coupling_size_MHz": 71.7, "highest_NQR_line_MHz": 20.9}, "O": {"Vzz_1e21_V_per_m2": 2.34, "asymmetry": 0.54, "isotope": "17O", "quadrupole_coupling_size_MHz": 1.45, "highest_NQR_line_MHz": 0.414}, "Se": {"Vzz_1e21_V_per_m2": -4.43, "asymmetry": 0.63}}}, "structure": {"cell": {"a": 5.948, "b": 3.881, "c": 13.531}, "sites": [["Ca", "4c", 0.2455, 0.25, 0.0872], ["Mn", "4c", 0.1339, 0.25, 0.7996], ["O", "4c", 0.3047, 0.25, 0.6763], ["Se", "4c", 0.2407, 0.25, 0.4121]], "relaxed_in": "r²SCAN", "starting_structure": "a calculated one from the Open Quantum Materials Database"}, "ground_state": {"method": "r²SCAN", "program": "dft", "energy_above_hull_meV_per_atom": 0, "magnetic_order": "antiferromagnetic"}, "notes_on_the_results": {"notes": ["By Löwdin's projections, Mn's d orbitals hold 5.35 electrons, and dxy + dx²−y² − (dxz + dyz)/2 − dz² is −0.03, with z along the axis of Vzz. These counts move charge from anions to cations, so they compare only between sites with like neighbours, and to about 0.03 electron. A positive imbalance makes Vzz more positive, but uneven p orbitals, which aren't counted, often outweigh it.", "The remaining notes are on the crystal's structure and ground state.", "Without a U, the gap in r²SCAN of a compound with moments on an open d shell can be several times too narrow."]}, "run_times": {"this_property": ["r²SCAN single point with electric field gradients (32 atoms, 64 k-points, spin-polarised): 47 s on 16 vCPUs (AMD EPYC).", "r²SCAN single point (32 atoms, 64 k-points, spin-polarised): 77 s on 16 vCPUs (AMD EPYC).", "Together these used 33 vCPU-minutes."]}}